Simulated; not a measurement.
{"formula": "Na2Mn(SO4)2·4H2O", "space_group": "P2_1/c", "property": "a calculation that gave no result", "of": {"calculation": "magnetocrystalline anisotropy", "settings": {"functional": "r2SCAN", "self-consistent": false}}, "method": {"name": "magnetocrystalline anisotropy, for the crystal as relaxed in r²SCAN+U (U = 1.7 eV on Mn)", "program": "dft"}, "notes": ["The remaining notes are on the crystal's structure and ground state.", "In our tests on oxides of divalent Mn or Ni, the gap in r²SCAN with a U was mostly too narrow, by up to 1.8 eV.", "r²SCAN+U can choose the wrong magnetic order, or give one to a crystal that really has none."], "caution": "The crystal's structure or ground state is in some doubt; see the notes after the results.", "structure": {"cell": {"a": 5.479, "b": 8.338, "c": 11.187, "beta": 99.38}, "sites": [["Na", "4e", 0.1213, 0.0752, 0.3652], ["Mn", "2a", 0, 0, 0], ["H", "4e", 0.2439, 0.7173, 0.0142], ["H", "4e", 0.2212, 0.6426, 0.3363], ["H", "4e", 0.2375, 0.0448, 0.8112], ["H", "4e", 0.3366, 0.7066, 0.6386], ["S", "4e", 0.3806, 0.2089, 0.6364], ["O", "4e", 0.1261, 0.5421, 0.3281], ["O", "4e", 0.1862, 0.7216, 0.5789], ["O", "4e", 0.2148, 0.0833, 0.5785], ["O", "4e", 0.3259, 0.1353, 0.0743], ["O", "4e", 0.3556, 0.2242, 0.767], ["O", "4e", 0.3559, 0.6682, 0.8691]], "relaxed_in": "r²SCAN+U (U = 1.7 eV on Mn)", "starting_structure": "a measured one from the Crystallography Open Database"}, "ground_state": {"method": "r²SCAN+U", "program": "dft", "energy_above_hull_meV_per_atom": 0, "magnetic_order": "ferromagnetic", "kind_of_order_is_decided_in_this_method": false}, "notes_on_the_results": {"notes": ["The anisotropy is not settled, since second variation comes out unstable, and self-consistent runs alone aren't made for an order of so low a symmetry. The finest k-mesh has 24 points, with a smearing of 0.05 eV. An unstable response may be the method's fault, or the calculated collinear order may be no minimum.", "The remaining notes are on the crystal's structure and ground state.", "The magnetic order is undecided, since the lowest states are too close to rank with confidence.", "The gap depends on the order: in r²SCAN+U and on the same k-points, another state, with opposed spins and no net moment, has a gap that is 0.11 eV wider."]}, "run_times": {"this_calculation": ["r²SCAN single point with force-theorem magnetic anisotropy, stopped by an error, 3 runs (50 atoms, 24 k-points, spin-polarised): 70 s to 2.2 min each on 16 vCPUs (AMD EPYC), summing to 5.5 min.", "r²SCAN single point (50 atoms, 24 k-points, spin-polarised): 35 s on 16 vCPUs (AMD EPYC).", "pymatgen, Ewald sums of magnetic dipoles: 1 s on 4 vCPUs (AMD EPYC).", "Together these used 97 vCPU-minutes."]}}